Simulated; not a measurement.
{"formula": "Ca3Pt2Si4", "space_group": "C2/m", "property": "Bader charges", "method": {"name": "r²SCAN, with Bader's analysis of the density", "program": "our DFT code", "known_error": "In our tests on over 100 crystals, our DFT code's and VASP's mean charges of an element differed by 0.01 e in the median, and by about 0.3 e at most, in perchlorates, where our DFT code's match a calculation with all the electrons."}, "notes": ["Sites are numbered by element in the order of the structure's list, and are given only where an element's atoms differ by 0.05 e or more.", "A Bader charge is not an oxidation state: in a salt it's usually smaller, and in an alloy it also counts how the atoms share the space.", "Our own script averages the atoms' charges, and gives any maximum of the density on a bond between two like atoms of a non-metal or metalloid to those atoms.", "Electrons between the atoms, as in an electride, count as an atom's unless the density has a maximum there.", "The values leave out spin–orbit coupling."], "structure": {"cell": {"a": 11.471, "b": 3.909, "c": 8.521, "beta": 97.9}, "sites": [["Ca", "2a", 0, 0, 0], ["Ca", "4i", 0.3318, 0, 0.3361], ["Pt", "4i", 0.3901, 0, 0.7234], ["Si", "4i", 0.0516, 0, 0.3899], ["Si", "4i", 0.2804, 0, 0.9388]], "relaxed_in": "r²SCAN", "starting_structure": "a calculated one from the Alexandria database"}, "values": {"mean_charges_e": {"Ca": 1.44, "Pt": -2.15, "Si": -0.01}, "charges_of_unlike_sites_e": {"Si1": 0.32, "Si2": -0.34}, "mean_basin_volumes_Å3": {"Ca": 13.9, "Pt": 32.0, "Si": 20.9}}, "ground_state": {"method": "r²SCAN", "program": "our DFT code", "energy_above_hull_meV_per_atom": 10, "magnetic_order": "none"}, "run_times": {"this_property": ["Our DFT code, r²SCAN single point with Bader charges (9 atoms, 540 k-points): 11 s on 16 vCPUs (AMD EPYC)."]}}